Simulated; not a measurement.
{"step": "H2O* + O* → 2 OH*", "covered_by": "O*, 15 in the cell, or 13.0 a nm²", "face": "NiSi(111)", "about": "Part of a network of reactions for the thermal atomic layer deposition of NiSi on itself. The slab was cut from the crystal at rev-vdW-DF2's lattice (a = 5.156, b = 3.364, c = 5.600 Å), and is 8.2 Å thick, with its lowest 57% of atoms held and Ni and Si outermost. In rev-vdW-DF2 it had the lowest surface energy, by only 1 to 3%, of 39 endings of 9 low-index faces that aren't polar, each in its smallest cell, at chemical potentials midway between those of the film's equilibria with its two neighbouring solids. In rev-vdW-DF2's tests of this slab with Cl, CO and an adatom, a finer k-mesh than the energies' moved an energy of adsorption by up to 0.01 eV (0.8%), a wider cell (where the site was the same) by 0.009 eV (0.7%), and more held layers by 0.03 eV (2.3%), where the percentages are of those energies' mean size.", "method": "Plane-wave PAW DFT in our DFT code. rev-vdW-DF2 made the structures and vibrations, from starts that learned potentials proposed, and r²SCAN+rVV10, optB88-vdW and RPBE are single points on those structures. optB88-vdW is close kin to rev-vdW-DF2, so their agreement shows little. RPBE has no dispersion, so it binds large fragments too weakly, to the slab and to each other. A star marks what is adsorbed. Energies are electronic, with no zero-point energy unless they say so. PET-MAD ran with D3 dispersion. The slab is Ni42Si48, with its lowest 51 atoms held, in a cell of 1.16 nm² by 25 Å, with a dipole correction. Its k-mesh is 2×2 shifted for structures and 3×3 shifted for energies, which are extrapolated from a Gaussian smearing of 0.2 eV. Each energy had a search for lower electronic states. rev-vdW-DF2's also tested for a magnet, and the other methods have spin only where it found one. In a bond or a structure the slab's atoms are marked (s) and the layer's (l), and z is from the slab's highest atom under the layer alone. Atoms count as bonded within 1.22 times the sum of their covalent radii plus 0.1 Å, and hollows of different stacking aren't told apart. Wavenumbers are with the slab held still, so by the reduced mass the stretch of a bond to one of its atoms is too low, by up to about half where that atom is much the lighter. The layer is held still too, so the stretch of a heavy atom's bond to one of its light atoms can be several times too low. The layer's copies are spectators, and whatever the equation names is added to them. Every structure has that same count, which stay whole on the slab but are arranged anew, and its energy is taken against the layer alone, as its own search arranged it, which needn't be the lowest way. What is added can squeeze the spectators into the rest of a small cell, which can cost more than on a wide face at this coverage. Only a metal atom that is added, bare or in a complex, may bond to spectators, and not if one of its ligands is their like. Any other bond to one counts as another species, and so as another step. Whether such a layer would form, or last at a process's temperature, isn't tested here. Each reactant and product is at its lowest found, in a cell of its own with the whole layer.", "the_layer_alone_in_rev-vdW-DF2": {"copies_by_their_bonds": {"O to 2 Si": 9, "O to 1 Ni and 2 Si": 3, "O to 2 Ni and 1 Si": 2, "O to 3 Si": 1}, "copies_under_a_slab_atom": 1, "it_rebuilds_the_face": "It moves atoms of the slab by up to about 1.6 Å."}, "search": "The learned potential PET-MAD began 18 scans and 40 guesses with the bonds half made, tried tops in 64 further arrangements of the spectators, and refined the lowest. DFT tried 1 of its lowest paths, and a lower one may exist. Moves between sites, of the spectators too, are taken to be faster than the step.", "known_errors": ["Against 15 barriers of small molecules on Ru, Rh, Ir and NiAl, derived from measurements (three are those of functionals that match molecular beams, one of them RPBE), the mean absolute error was 0.41 eV (46% of the mean size) in rev-vdW-DF2, 0.50 (55%) in r²SCAN+rVV10, 0.35 (39%) in optB88-vdW and 0.16 (18%) in RPBE. On average rev-vdW-DF2 put the 7 from the gas 0.56 eV (77%) too low, the 5 splittings on the surface 0.29 eV (31%) too low and the 3 recombinations 0.28 eV (22%) too high. In rev-vdW-DF2, 29 differences between them of over 0.2 eV (0.87 on average) were 58% off, and 86% had the right sign. So rev-vdW-DF2 missed our pass mark (0.2 eV and 25%, with differences under 50% off and 85% right in sign). RPBE met it. Trends between faces are barely tested. No measured case had a halogen, a precursor or a large ligand, or was on Mo or a silicide.", "That check is of clean faces. Among spectators only two values were checked, water's binding among O on Ru and CO's barrier to burning among O on Rh (with 0.44 of a layer, against the measured 0.5), and the mean absolute error was 0.18 eV (20% of the mean size) in rev-vdW-DF2, 0.33 (37%) in r²SCAN+rVV10, 0.18 (21%) in optB88-vdW and 0.27 (30%) in RPBE. These are too few for a pass.", "A lower arrangement may exist. A fragment that is no step's reactant has seldom had such a start.", "Of 161 random states and tops on covered faces, a search twice as long from another seed found one lower by over 0.1 eV for 29 (18%), by 1.12 eV at most, and only a higher one for 25. It found one for 1 of the 2 that had none.", "In 14 random cases with no spin in the narrower cells, VASP's r²SCAN+rVV10 gave the saddles' heights over their two ends within 0.008 eV of this program's on average (1.0% of their mean size), and 0.04 eV at worst."], "outcome": "The top is a saddle that was converged on DFT's forces, with a negative curvature along its mode. DFT relaxations from its two sides gave the structures before and after it. Those could stop at 0.05 eV/Å, so either may be a shelf and no true minimum.", "top_above_the_products_eV": {"covered": {"rev-vdW-DF2": -1.48, "r²SCAN+rVV10": -1.62, "optB88-vdW": -1.43, "RPBE": -1.9, "range": "0.47 eV, 29% of their mean size (0.19 eV without RPBE)"}, "clean": {"rev-vdW-DF2": 0.64, "r²SCAN+rVV10": 0.7, "optB88-vdW": 0.71, "RPBE": 0.9}}, "rise_of_the_top_from_the_clean_face_eV": {"r²SCAN+rVV10": -2.36, "optB88-vdW": -1.99, "RPBE": -1.75, "signs": "agree"}, "rates": {"about": "By transition-state theory, at kT/h over the highest in free energy of the top and the two sides, with no tunnelling, diffusion or count of equivalent paths. Where two fragments meet, a constant is per site, and is to be multiplied by both coverages. The adsorbate's atoms vibrate harmonically on a rigid slab, with imaginary modes and those under 50 cm⁻¹ raised to that, which understates the entropy of what is loosely bound. They leave out the layer's own vibrations and the entropy of its arrangements. The reactants apart have no energy here, so no rise to them is counted.", "°C": [200, 300, 400], "backward": "In every method its free energy only falls, so it's at the theory's ceiling of kT/h, about 1e13 per s."}, "in_rev-vdW-DF2": {"apart": {"OH*": "O to 2 Si"}, "along_the_path": {"before": {"eV_against_the_top_on_the_structures_mesh": -0.04, "parting_O1–H2_Å": 1.04, "forming_H2–O4_Å": 1.53, "bonded": "O to 1 Si; O to 2 Si"}, "top": {"eV_against_the_top_on_the_structures_mesh": 0.0, "parting_O1–H2_Å": 1.22, "forming_H2–O4_Å": 1.22, "bonded": "O to 1 Si; O to 2 Si"}, "after": {"eV_against_the_top_on_the_structures_mesh": -0.04, "parting_O1–H2_Å": 1.54, "forming_H2–O4_Å": 1.04, "bonded": "O to 1 Si; O to 2 Si"}}, "at_the_top": {"bonds_to_the_slab_Å": {"O1–Si(s)": [1.73], "O4–Si(s)": [1.73, 1.76]}, "own_bonds_Å": {"O1–H2": 1.22, "O1–H3": 1.01, "H2–O4": 1.22}, "bader_charge_e": -1.65, "bader_charges_e": {"O1": -1.35, "H2": 0.63, "H3": 0.63, "O4": -1.55}, "work_function_eV": {"the_layer_alone": 5.76, "with_it": 5.72}, "wavenumbers_cm-1": "446i 248 296 447 600 693 712 820 1114 1302 1625 2916", "to_the_nearest_spectators_Å": ["H3–O(l) 1.62", "O4–O(l) 2.60", "O4–O(l) 2.61"], "structure_Å": "O1 0.00 0.00 0.92; H2 -0.30 1.17 0.72; H3 0.96 -0.01 0.58; O4 -0.77 2.17 0.23; Si(s) -0.93 -0.98 -0.16; Si(s) -2.01 1.61 -0.85; Si(s) 0.19 3.40 -0.58; O(l) 2.11 0.00 -0.55; O(l) 1.64 2.59 -0.64; O(l) -3.23 2.67 -0.51"}}, "notes": ["Either they attract, or a lower state of one was missed, so no energy or rate is taken from theirs.", "Where a top lies below the reactants or the products, the barrier is only the rise to the higher of those."], "notes_on_the_results": {"doubts": ["OH*, with the layer, moves an atom of the slab by about 1.96 Å, so it doesn't simply lie on the face as that was cut.", "In rev-vdW-DF2 1 of 3 starts of OH* didn't stay as they were. The lowest of those moved an atom of the surface by 2.2 Å, 0.89 eV above the given state.", "The top, with the layer, moves an atom of the slab by about 1.91 Å, so it doesn't simply lie on the face as that was cut."]}, "run_times": ["a search for a fragment's layers with the learned potential PET-MAD (111 atoms): 2,216 s on 16 vCPUs (AMD EPYC).", "anneals by molecular dynamics, and relaxations with a learned potential, and not DFT (105 atoms): 117 s on one shared H100.", "relaxations with a learned potential, and not DFT (105 atoms): 2 s on one shared H100.", "rev-vdW-DF2 relaxation of a slab in our DFT code, 3 runs (105 atoms): 101 to 175 s each on 16 vCPUs (AMD EPYC, Intel Xeon).", "rev-vdW-DF2 single point on a slab in our DFT code, with a search for lower electronic states, 6 runs (105 to 109 atoms): 35 to 999 s each on 16 vCPUs (AMD EPYC, Intel Xeon).", "a search for a fragment's poses with the learned potential PET-MAD (93 atoms): 289 s on 16 vCPUs (AMD EPYC).", "a search for a step's saddles with the learned potential PET-MAD, 2 runs (94 to 109 atoms): 981 to 2,956 s each on 16 vCPUs (AMD EPYC, Intel Xeon).", "a search for a fragment's poses among spectators with the learned potential PET-MAD (108 atoms): 1,816 s on 16 vCPUs (AMD EPYC).", "rev-vdW-DF2 search for a saddle and its ends in our DFT code, with the learned potential PET-MAD choosing the steps (109 atoms): 649 s on 16 vCPUs (Intel Xeon).", "r²SCAN+rVV10 single point on a slab in our DFT code, with a search for lower electronic states, 3 runs (105 to 109 atoms): 152 to 249 s each on 16 vCPUs (AMD EPYC, Intel Xeon).", "optB88-vdW single point on a slab in our DFT code, with a search for lower electronic states, 3 runs (105 to 109 atoms): 51 to 180 s each on 16 vCPUs (AMD EPYC, Intel Xeon).", "RPBE single point on a slab in our DFT code, with a search for lower electronic states, 3 runs (105 to 109 atoms): 43 to 147 s each on 16 vCPUs (AMD EPYC, Intel Xeon).", "rev-vdW-DF2 force constants of an adsorbate by finite differences in our DFT code (109 atoms): 491 s on 16 vCPUs (Intel Xeon)."]}